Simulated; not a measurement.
{"material": "amorphous SiO₂/largely crystalline HfO₂ with an oxide layer of 50% Al and 50% Sn", "family": "dipole layers between amorphous silica and largely crystalline hafnia", "design": {"dopant": "Al", "codopant": "Sn", "share": 50}, "added_cations_1e14_per_cm2": {"Al": 3.63, "Sn": 3.63}, "method": "Learned potentials made this structure. NEP89 quenched the two films, and PET-MAD relaxed them, and then, with every mass set to 25 u, melted the middle of the stack at 5000 K, held it at 3200 K for 4.5 ps, cooled it to 1400 K in 9 ps and then to 100 K, and relaxed it. r²SCAN at 500 eV (PAW, Γ point, dipole correction) then relaxed it for up to 12 steps, towards 0.12 eV/Å. Atoms tagged 0 stayed where the potentials put them, and those tagged 2 moved as one body. The undoped stacks' and crystalline oxides' values were calculated beforehand in the DFT code, with the same PAW files. A threshold shift is the vacuum step of a blank, which is the same stack with a layer of HfO₂, less this stack's.", "check_against_measurements": "This method missed its check: for six elements, differences between mean shifts were 0.32 V off, where 0.25 was allowed and predicting no change gives 0.44. That supports a large change's direction, and not its size. The other quantities are unchecked. Measured with Al alone, in other stacks: +40 mV for each 10¹⁴/cm² (Suarez-Segovia et al., IEEE Electron Device Letters), and +0.12 V for 0.56 nm of its oxide (Zheng et al., IEEE Transactions on Electron Devices, 2022). No measured shift was compared for Sn.", "limits": "There is no silicon channel, gate metal or fixed charge, and the layer was put at the interface by hand. The potentials have no explicit long-range electrostatics. PET-MAD's energies favour large dipoles more than r²SCAN's do, so it probably exaggerates differences between layers. The slab's free faces can set its gap. The melt's height is fixed by an assumed volume for each oxide, which the added thickness mostly repeats.", "note": "This is one small glass. Its step scatters from glass to glass by 0.6 to 1.2 V, depending on the layer, so only the mean of many is a prediction. A state's shares are as the DFT code divides it among the atoms, and another division would give other shares.", "zero_of_the_shifts": "The blank only adds HfO₂ to HfO₂, which should shift nothing, yet its vacuum step lies 0.26 ± 0.05 V from that of the stack with no layer, for an unknown cause. So the zero of these shifts is unsure by about that much, and those from the blank were mostly more negative than the measured ones.", "threshold_shift_of_all_cells_V": {"mean": 0.034, "standard_error": 0.079, "cells": 118, "mean_from_the_stack_with_no_layer": 0.298}, "r2SCAN": {"vacuum_step_hafnia_less_silica_eV": -1.235, "slab_gap_eV": 1.013, "highest_filled_state_shares": {"O": 0.96, "Si": 0.0, "Hf": 0.04, "Al": 0.0, "Sn": 0.0}, "lowest_empty_state_shares": {"O": 0.52, "Si": 0.02, "Hf": 0.02, "Al": 0.01, "Sn": 0.44}, "threshold_shift_V": -0.671, "largest_force_left_eV_per_angstrom": 0.101, "dopants": {"Al": {"effective_coordination_number": 4.1, "oxygen_bond_angstrom": 1.793, "share_of_its_oxygens_on_Si": 0.5, "share_of_its_oxygens_on_Hf": 0.44}, "Sn": {"effective_coordination_number": 4.76, "oxygen_bond_angstrom": 2.03, "share_of_its_oxygens_on_Si": 0.47, "share_of_its_oxygens_on_Hf": 0.63}}, "Si_O_Si_bridges": 39, "oxygens_on_one_Si": 18, "O_O_bonds": 0}, "structure_from_the_learned_potentials": {"cell_angstrom": [10.5, 10.5, 29.0], "elements": "O O O O O Si O Si O O O O Si O Si O Si O Si O O O O Si O Si Si Si O Si O O O Si O Si Si O Si Si O O Si O O Si O Si O O O O O O O Si Si O O O O Si O O O O O O Si O O Si O Hf O O O O Hf Hf O O Hf O O Hf O O Hf O Hf O O O O O Hf O Hf O O O O O O O Hf O O O Hf Hf Hf O O Hf O Hf Hf O O O Hf Hf Hf O O O O O O Hf Hf Hf O O Hf O O O O O O Hf O O Al Al O Sn O O Sn O O O O Sn Sn Al O O O O Al O", "tags": "0001011101010110011000000001011011100000001011011100110001011111101111011222212112112211212122221211222212212112211212122211112221121112111112121111111111111111111111", "positions_angstrom": [[1.98, 3.914, 8.077], [7.871, 2.614, 8.195], [5.545, 5.747, 6.699], [5.069, 7.878, 10.399], [4.013, 0.08, 6.119], [5.569, 1.615, 11.931], [3.43, 4.316, 10.663], [2.177, 5.109, 11.303], [9.98, 6.447, 5.317], [1.024, 9.882, 12.896], [4.756, 4.007, 8.466], [7.125, 1.158, 11.862], [0.583, 4.335, 8.806], [7.056, 9.676, 9.929], [5.493, 9.382, 13.122], [0.914, 9.46, 9.056], [7.845, 2.907, 6.58], [1.794, 4.388, 12.706], [2.061, 10.417, 9.687], [8.814, 4.104, 6.059], [8.344, 1.584, 5.744], [6.611, 7.559, 8.376], [1.002, 4.284, 5.663], [5.262, 9.753, 6.735], [1.362, 9.98, 6.543], [8.335, 0.04, 6.267], [10.143, 5.045, 6.158], [0.112, 0.259, 11.871], [5.351, 8.254, 6.111], [7.52, 4.906, 11.422], [9.834, 6.209, 13.439], [2.798, 0.661, 8.37], [9.905, 1.499, 12.642], [7.934, 0.055, 10.95], [5.338, 2.801, 13.032], [9.176, 7.733, 5.956], [5.084, 4.227, 6.897], [10.095, 8.07, 7.252], [2.203, 3.553, 6.489], [0.196, 9.522, 7.608], [6.27, 3.27, 6.329], [4.989, 9.603, 8.322], [5.8, 3.065, 14.552], [9.394, 0.018, 7.522], [8.792, 1.151, 10.079], [4.847, 3.848, 10.09], [2.123, 1.965, 6.184], [3.314, 2.553, 16.241], [9.279, 9.73, 11.572], [6.011, 4.731, 10.812], [6.756, 10.362, 6.606], [8.835, 9.25, 5.338], [5.586, 9.702, 14.727], [6.98, 9.084, 12.506], [10.26, 2.956, 8.979], [2.582, 0.539, 6.771], [6.294, 7.138, 6.829], [2.98, 9.504, 10.586], [7.734, 7.048, 6.148], [5.848, 4.549, 15.153], [8.398, 3.9, 10.467], [1.619, 0.11, 14.238], [7.927, 6.481, 11.461], [2.617, 6.642, 11.607], [1.1, 0.818, 10.694], [10.331, 5.324, 7.76], [5.075, 2.271, 10.529], [0.948, 5.038, 10.219], [8.784, 2.649, 9.516], [0.289, 0.363, 15.216], [3.7, 4.014, 6.081], [5.909, 8.677, 9.33], [7.194, 2.262, 14.857], [1.778, 7.601, 22.155], [5.275, 0.918, 23.683], [0.027, 1.231, 21.856], [5.274, 3.725, 23.621], [0.116, 10.105, 18.19], [8.778, 2.351, 22.15], [9.516, 9.68, 16.378], [3.794, 2.842, 17.803], [1.775, 0.918, 23.678], [10.48, 6.734, 15.356], [2.018, 4.983, 19.361], [5.279, 8.978, 23.629], [5.279, 7.602, 22.16], [3.044, 0.111, 19.103], [1.773, 2.435, 19.978], [3.528, 10.266, 23.254], [5.662, 9.763, 19.323], [0.029, 10.268, 23.252], [8.19, 10.36, 14.816], [3.527, 1.232, 21.863], [8.778, 6.166, 23.68], [5.273, 6.164, 23.683], [7.032, 9.01, 21.678], [8.362, 2.739, 18.113], [0.027, 6.484, 21.861], [6.788, 6.107, 16.004], [5.37, 7.459, 20.064], [1.776, 6.164, 23.676], [3.527, 6.485, 21.86], [1.774, 3.725, 23.616], [7.027, 6.486, 21.868], [6.635, 1.684, 17.838], [3.521, 3.754, 21.666], [0.025, 5.014, 23.245], [4.909, 10.46, 16.914], [0.027, 9.005, 21.675], [10.231, 3.41, 14.411], [0.297, 4.082, 19.603], [3.524, 5.015, 23.247], [5.276, 2.35, 22.154], [8.893, 2.68, 19.984], [1.769, 7.862, 19.979], [7.029, 10.268, 23.259], [5.086, 5.056, 19.246], [1.776, 2.35, 22.147], [6.773, 5.839, 19.466], [1.781, 8.976, 23.624], [8.776, 3.726, 23.619], [0.022, 3.756, 21.662], [10.402, 7.769, 19.133], [3.667, 8.624, 19.493], [1.36, 1.146, 18.346], [7.535, 4.551, 18.082], [7.026, 3.759, 21.668], [7.028, 1.236, 21.869], [8.779, 8.977, 23.632], [3.342, 8.197, 17.662], [9.7, 8.402, 14.675], [7.026, 5.016, 23.252], [3.606, 3.871, 19.567], [4.911, 0.982, 18.71], [8.448, 8.0, 19.768], [8.782, 0.919, 23.68], [6.719, 0.52, 16.088], [5.038, 2.38, 20.097], [6.765, 7.109, 17.874], [7.202, 7.173, 14.497], [8.802, 5.388, 15.657], [3.536, 9.008, 21.673], [4.794, 7.008, 15.644], [8.779, 7.604, 22.16], [2.086, 1.593, 13.824], [10.186, 7.785, 17.132], [7.016, 8.695, 18.814], [9.053, 4.713, 13.991], [7.678, 9.568, 17.338], [9.228, 1.591, 14.508], [2.579, 3.713, 15.389], [9.958, 5.853, 19.207], [3.592, 6.075, 14.13], [7.747, 4.318, 12.938], [2.584, 9.564, 14.958], [4.869, 0.226, 12.397], [0.055, 2.861, 18.016], [4.094, 8.87, 15.973], [8.39, 7.712, 13.01], [1.544, 3.242, 13.982], [4.75, 2.178, 15.485], [8.855, 1.391, 16.591], [2.288, 1.344, 16.611], [1.872, 6.601, 15.085], [3.616, 8.065, 11.307], [4.336, 8.244, 12.958]]}, "structure_after_r2SCAN": {"cell_angstrom": [10.5, 10.5, 29.0], "elements": "O O O O O Si O Si O O O O Si O Si O Si O Si O O O O Si O Si Si Si O Si O O O Si O Si Si O Si Si O O Si O O Si O Si O O O O O O O Si Si O O O O Si O O O O O O Si O O Si O Hf O O O O Hf Hf O O Hf O O Hf O O Hf O Hf O O O O O Hf O Hf O O O O O O O Hf O O O Hf Hf Hf O O Hf O Hf Hf O O O Hf Hf Hf O O O O O O Hf Hf Hf O O Hf O O O O O O Hf O O Al Al O Sn O O Sn O O O O Sn Sn Al O O O O Al O", "tags": "0001011101010110011000000001011011100000001011011100110001011111101111011222212112112211212122221211222212212112211212122211112221121112111112121111111111111111111111", "positions_angstrom": [[1.98, 3.914, 8.077], [7.871, 2.614, 8.195], [5.545, 5.747, 6.699], [5.066, 7.881, 10.383], [4.013, 0.08, 6.119], [5.5, 1.621, 11.882], [3.436, 4.317, 10.672], [2.185, 5.073, 11.296], [9.98, 6.447, 5.317], [0.942, 9.975, 12.878], [4.756, 4.007, 8.466], [7.054, 1.161, 11.854], [0.583, 4.335, 8.806], [7.042, 9.692, 9.923], [5.423, 9.448, 13.14], [0.914, 9.46, 9.056], [7.845, 2.907, 6.58], [1.773, 4.492, 12.72], [2.02, 10.459, 9.672], [8.814, 4.104, 6.059], [8.344, 1.584, 5.744], [6.611, 7.559, 8.376], [1.002, 4.284, 5.663], [5.262, 9.753, 6.735], [1.362, 9.98, 6.543], [8.335, 0.04, 6.267], [10.143, 5.045, 6.158], [0.033, 0.33, 11.836], [5.351, 8.254, 6.111], [7.49, 4.954, 11.374], [9.709, 6.302, 13.437], [2.798, 0.661, 8.37], [9.836, 1.587, 12.589], [7.9, 0.111, 10.913], [5.24, 2.841, 12.92], [9.176, 7.733, 5.956], [5.084, 4.227, 6.897], [10.095, 8.07, 7.252], [2.203, 3.553, 6.489], [0.196, 9.522, 7.608], [6.27, 3.27, 6.329], [4.989, 9.603, 8.322], [5.641, 3.233, 14.431], [9.394, 0.018, 7.522], [8.761, 1.212, 10.09], [4.846, 3.828, 10.062], [2.123, 1.965, 6.184], [3.178, 2.872, 16.136], [9.207, 9.786, 11.57], [5.987, 4.727, 10.776], [6.756, 10.362, 6.606], [8.835, 9.25, 5.338], [5.491, 9.757, 14.731], [6.845, 9.078, 12.493], [10.26, 2.956, 8.979], [2.582, 0.539, 6.771], [6.294, 7.138, 6.829], [2.917, 9.532, 10.596], [7.734, 7.048, 6.148], [5.576, 4.77, 14.88], [8.41, 3.977, 10.429], [1.487, 0.243, 14.217], [7.842, 6.54, 11.425], [2.769, 6.599, 11.832], [1.05, 0.861, 10.663], [10.331, 5.324, 7.76], [5.036, 2.242, 10.457], [0.989, 5.114, 10.2], [8.773, 2.7, 9.506], [0.15, 0.478, 15.177], [3.7, 4.014, 6.081], [5.92, 8.685, 9.31], [7.053, 2.496, 14.823], [1.572, 8.05, 21.972], [5.07, 1.367, 23.5], [-0.178, 1.681, 21.673], [5.069, 4.174, 23.438], [-0.083, 10.359, 18.113], [8.573, 2.8, 21.967], [9.307, 9.873, 16.358], [3.697, 3.285, 17.631], [1.57, 1.368, 23.495], [10.234, 6.872, 15.387], [1.764, 5.374, 19.076], [5.073, 9.427, 23.446], [5.073, 8.051, 21.976], [2.811, 0.473, 18.912], [1.563, 2.82, 19.78], [3.323, 10.716, 23.071], [5.397, 10.241, 19.256], [-0.176, 10.718, 23.069], [8.014, 10.543, 14.738], [3.321, 1.682, 21.68], [8.572, 6.615, 23.497], [5.067, 6.614, 23.5], [6.826, 9.459, 21.495], [8.166, 3.105, 17.878], [-0.178, 6.934, 21.678], [6.606, 6.153, 15.997], [5.332, 7.943, 19.831], [1.57, 6.614, 23.493], [3.321, 6.934, 21.677], [1.568, 4.174, 23.432], [6.821, 6.935, 21.684], [6.464, 2.008, 17.699], [3.315, 4.204, 21.482], [-0.181, 5.463, 23.062], [4.721, 10.746, 16.816], [-0.179, 9.454, 21.492], [10.121, 3.507, 14.351], [0.071, 4.436, 19.413], [3.318, 5.464, 23.064], [5.07, 2.8, 21.971], [8.645, 3.144, 19.749], [1.573, 8.26, 19.819], [6.823, 10.717, 23.076], [4.899, 5.499, 19.264], [1.57, 2.799, 21.964], [6.635, 6.207, 19.339], [1.575, 9.425, 23.441], [8.57, 4.176, 23.436], [-0.183, 4.205, 21.479], [10.177, 8.072, 19.094], [3.456, 9.082, 19.375], [1.098, 1.48, 18.22], [7.18, 4.882, 17.785], [6.82, 4.208, 21.485], [6.822, 1.685, 21.686], [8.573, 9.426, 23.449], [3.263, 8.346, 17.598], [9.466, 8.508, 14.653], [6.82, 5.465, 23.068], [3.387, 4.321, 19.394], [4.695, 1.425, 18.567], [8.206, 8.301, 19.664], [8.576, 1.368, 23.497], [6.566, 0.736, 16.053], [4.809, 2.815, 19.922], [6.536, 7.402, 17.676], [7.074, 7.208, 14.489], [8.672, 5.439, 15.64], [3.33, 9.458, 21.49], [4.465, 7.129, 15.424], [8.573, 8.054, 21.977], [1.972, 1.721, 13.803], [10.027, 8.01, 17.085], [6.675, 9.013, 18.85], [8.945, 4.8, 13.965], [7.46, 9.84, 17.326], [9.085, 1.717, 14.424], [2.456, 4.01, 15.254], [9.6, 6.151, 19.088], [3.265, 6.647, 13.928], [7.69, 4.359, 12.883], [2.484, 9.692, 14.897], [4.777, 0.245, 12.376], [-0.164, 3.202, 17.814], [3.984, 9.101, 15.982], [8.262, 7.755, 12.995], [1.41, 3.354, 13.973], [4.57, 2.393, 15.368], [8.712, 1.585, 16.509], [2.114, 1.71, 16.544], [1.613, 6.802, 14.88], [3.629, 8.141, 11.231], [4.223, 8.289, 12.94]]}, "run_times": ["melt and quench of 2 cells with the learned potential PET-MAD, 64 runs (166 atoms): 2,218 to 4,771 s each on 4 vCPUs (AMD EPYC, Intel Xeon).", "r²SCAN relaxation, 128 runs (166 atoms): 93 to 1,556 s each on 16 vCPUs (AMD EPYC, Intel Xeon).", "HSE06 single point, 4 runs (166 atoms): 420 to 564 s each on 16 vCPUs (AMD EPYC)."]}